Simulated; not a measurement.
{"formula": "Fe2HBr8", "space_group": "C2/m", "property": "band gap", "method": {"name": "HSE06, without phonons or spin–orbit coupling", "program": "dft", "known_error": "In our tests on 44 magnetic insulators of 3d metals, HSE06 missed the measured gap, mostly an edge of absorption, by 0.7 eV on average, and was usually too wide."}, "notes": ["Whether the gap is direct is judged in the zone of the magnetic cell, which is twice as large as the crystal's primitive cell and folds its bands.", "HSE06 can hold up moments and open a false gap in a compound that is really a metal, as many with one d electron or a mixed valence are.", "The remaining notes are on the crystal's structure and ground state.", "r²SCAN+U+rVV10 can choose the wrong magnetic order, or give one to a crystal that really has none."], "values": {"band_gap_eV": 0.32, "gap_type": "indirect, but nearly direct", "least_direct_gap_eV": 0.35, "sizes_of_the_largest_moments_within_atomic_spheres_μB": {"Fe": 3.81, "Br": 0.13}}, "structure": {"cell": {"a": 12.403, "b": 7.879, "c": 6.793, "beta": 99.07}, "sites": [["Fe", "4i", 0.19, 0, 0.7973], ["H", "2a", 0, 0, 0], ["Br", "4i", 0.1307, 0, 0.1242], ["Br", "4i", 0.3766, 0, 0.8389], ["Br", "8j", 0.1202, 0.2474, 0.6429]], "relaxed_in": "r²SCAN+U+rVV10 (U = 2.5 eV on Fe)", "starting_structure": "a calculated one from the Alexandria database"}, "ground_state": {"method": "r²SCAN+U+rVV10", "program": "dft", "energy_above_hull_meV_per_atom": 122, "band_gap_eV": 0.08, "magnetic_order": "antiferromagnetic"}, "run_times": {"this_property": ["HSE06 single point with band energies, 3 runs (22 atoms, 12 k-points, spin-polarised): from 52 s to 63 s (both of those: bands at 11 k-points) on 32 vCPUs (Intel Xeon), summing to 2.9 min.", "PBEsol+U single point, 2 runs (22 atoms, 4 k-points, spin-polarised): 9 to 11 s each on 4 vCPUs (Intel Xeon).", "PBEsol+U search for the lowest filling of the orbitals (22 atoms, 4 k-points, spin-polarised, light settings): 17 s on 4 vCPUs (Intel Xeon).", "Together these used 96 vCPU-minutes."]}}